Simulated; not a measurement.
{"material": "amorphous Ta₅₂Bi₃₅Ge₁₃ oxide", "nominal_atomic_percent": {"Bi": 11.35, "Ge": 4.21, "O": 67.59, "Ta": 16.86}, "how_its_cells_were_made": "The learned potential PET-MAD-S 1.6 cooled 6 melts of about 99 atoms (starting temperature 4000 to 4500 K) at 88 to 99 K/ps, with its pressure corrected to DFT's, to 45% of their starting temperature, and then to 300 K in a few ps. VASP, in r²SCAN+rVV10 without spin, then relaxed each glass's atoms and volume at 0 K. Springs kept the hot anions from pairing. So fast a quench leaves more disorder than a real glass has, and the composition may really crystallise or unmix.", "cell": "Number 2 of 6. One cell's values scatter about the glass's.", "atoms_in_the_cell": {"Bi": 11, "Ge": 4, "O": 67, "Ta": 17}, "structure": {"method": "A learned potential's quench, last relaxed in r²SCAN+rVV10 by our DFT code.", "cubic_cell_side_angstrom": 11.339, "positions_angstrom": {"Bi": [[6.93, 11.27, 4.02], [2.86, 4.55, 5.3], [0.16, 7.99, 10.73], [10.2, 10.12, 5.2], [6.04, 9.68, 0.83], [1.97, 9.64, 3.33], [2.15, 0.54, 8.13], [6.89, 5.88, 1.36], [3.4, 6.72, 1.36], [10.62, 4.56, 0.46], [7.56, 2.53, 0.8]], "Ge": [[9.24, 4.4, 4.55], [6.71, 10.98, 9.26], [2.6, 1.24, 5.02], [7.51, 8.08, 4.04]], "O": [[10.85, 9.14, 8.96], [1.82, 10.98, 10.18], [8.64, 4.48, 1.28], [2.66, 4.06, 10.15], [4.06, 2.94, 3.18], [9.23, 2.83, 7.95], [9.3, 7.72, 10.75], [1.65, 0.17, 6.01], [4.46, 2.46, 8.73], [5.33, 9.97, 8.94], [8.24, 9.27, 5.06], [0.21, 0.3, 2.64], [4.55, 0.14, 6.96], [6.63, 3.5, 10.25], [4.6, 7.74, 7.94], [10.47, 7.62, 5.15], [10.57, 10.57, 0.38], [6.59, 0.08, 10.92], [6.2, 1.6, 2.75], [1.34, 2.25, 4.28], [6.43, 7.09, 5.0], [11.28, 0.64, 8.33], [7.59, 4.24, 4.17], [0.42, 6.22, 7.47], [1.05, 7.61, 3.21], [4.49, 9.18, 5.48], [9.29, 5.07, 6.18], [5.1, 6.46, 2.66], [6.58, 3.48, 7.48], [10.35, 5.43, 3.69], [9.96, 2.83, 4.5], [6.25, 4.01, 2.0], [4.29, 7.98, 11.3], [3.36, 6.67, 5.07], [10.17, 9.21, 2.84], [8.34, 5.68, 8.9], [6.5, 7.43, 9.98], [0.32, 3.54, 2.12], [7.8, 10.71, 1.92], [3.44, 0.41, 3.73], [2.61, 4.76, 7.37], [1.7, 9.82, 1.29], [2.54, 9.76, 7.86], [0.4, 3.55, 8.87], [3.66, 8.47, 2.84], [8.02, 9.7, 9.12], [9.58, 1.61, 1.85], [2.64, 6.64, 9.59], [4.64, 2.45, 0.4], [5.0, 5.16, 8.97], [8.97, 7.79, 7.52], [4.96, 4.48, 5.07], [4.74, 5.43, 0.04], [9.17, 3.26, 10.37], [3.52, 2.34, 6.09], [9.19, 0.2, 3.99], [4.71, 11.01, 1.59], [6.15, 1.98, 5.29], [6.23, 9.03, 3.23], [8.41, 7.12, 2.92], [6.77, 0.92, 8.07], [9.14, 0.67, 9.72], [0.12, 1.7, 10.96], [9.23, 10.86, 6.91], [10.79, 6.65, 1.26], [0.13, 6.0, 10.0], [2.35, 1.29, 1.28]], "Ta": [[11.13, 2.17, 3.16], [7.87, 3.85, 8.76], [1.09, 0.12, 0.41], [1.56, 5.14, 8.86], [5.87, 3.36, 3.9], [4.5, 3.69, 10.25], [9.67, 10.98, 2.0], [9.82, 10.65, 8.62], [10.17, 6.64, 6.68], [10.6, 7.25, 3.03], [10.49, 2.19, 9.37], [5.39, 1.92, 7.12], [4.56, 6.85, 9.62], [4.1, 1.43, 1.97], [8.2, 7.62, 9.31], [4.28, 9.55, 7.36], [4.7, 7.64, 4.32]]}}, "density": {"method": "The volume that VASP's r²SCAN+rVV10 gave after the learned potential's quench.", "known_error": "It was 4% from the measured density (root mean square) in 45 oxide glasses and dense films.", "g_per_cm3": 7.67}, "thermal_conductivity": {"method": "Calculated by the harmonic theory of Allen and Feldman, in r²SCAN+rVV10 without spin, by our plane-wave PAW DFT code. That relaxed the cell's atoms again at its volume, to 0.003 eV/Å, and found its force constants by perturbation theory, at 500 eV and Γ. They were interpolated to 4×4×4 wavevectors, with the long-ranged forces of the Born charges. A mode's diffusivity sums its couplings to the others by the heat flux, and we gave that sum's delta function a Gaussian's standard deviation of 1 meV, which is four spacings of the lower half of the modes. The modes have Bose–Einstein statistics, and the structure is frozen at every temperature. Anharmonicity, the long free paths of sound waves, any electrons' heat and a film's interfaces are left out.", "known_error": "It usually reads low, and it failed its check on films. For about 55 bulk oxide glasses at room temperature, it gave a median 0.8 of the measured value, and 0.65 to 1.1 for eight in ten. About a quarter of those were measured as diffusivities, which we multiplied by our own heat capacities. For 19 oxide and nitride films the median was 0.8 too, but that range was 0.5 to 1.6, and it predicted the changes between one laboratory's films no better than assuming none. In–Zn and In–Ga–Zn oxides read 0.45 to 0.75, and no oxide of Hf or Zr could be checked. Other temperatures are nearly unchecked, and the cold values can be much lower still, as Si₃N₄'s was at 100 K.", "at_300_k_w_per_m_k": 0.595, "along_x_y_and_z_at_300_k_w_per_m_k": [0.582, 0.621, 0.583], "by_temperature_w_per_m_k": {"100 K": 0.318, "150 K": 0.424, "200 K": 0.5, "250 K": 0.555, "300 K": 0.595, "400 K": 0.647, "500 K": 0.676, "600 K": 0.694}}, "dielectric_response": {"method": "Perturbation theory in r²SCAN+rVV10 by our DFT code, on a shifted 2×2×2 mesh, with the ions' part from the harmonic modes at Γ. One soft mode can dominate that part in a cell.", "known_error": "These weren't themselves checked against measurements. In 356 oxide cells both constants were a median 2% above those of a method in VASP, whose static constant erred by about 25% against measured oxides. That one was 1.6 to 1.8 times too high for five of nine films with much La or Zr, and only 0.4 to 0.6 of the four highest measured constants, those of Nb₂O₅, SrTa₂O₆, LaLuO₃ and a bismuth borate.", "electronic_dielectric_constant": 4.46, "static_dielectric_constant": 24.0, "mean_born_charges_e": {"Bi": 4.21, "Ge": 3.71, "O": -2.48, "Ta": 6.18}}, "run_times": ["r²SCAN+rVV10 relaxation, perturbation theory with a field and Allen–Feldman sums in our DFT code (99 atoms): 579 s on 16 vCPUs (AMD EPYC)."]}